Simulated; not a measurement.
{"film": "amorphous In–Ga–Sn oxide (In:Ga:Sn = 4:1:1)", "defect": "an oxygen vacancy", "series": "Oxygen vacancies in amorphous In–Ga–Sn oxide (In:Ga:Sn = 4:1:1), from site to site", "method": "Plane-wave PAW DFT in our DFT code, at the one k-point (¼, ¼, ¼) and at the film's own fixed lattice. r²SCAN found the structures, with the middle of a smooth cutoff at 330 eV in the searches and then at 540 eV. HSE06, DD-PBE0 and HISS are single points at those structures, at 510 eV. DD-PBE0 has 1/ε∞ = 0.254 of exact exchange, by the film's calculated ε∞, and HISS is a double range-separated hybrid. An even number of electrons was relaxed without spin, and then tested for a lower magnetic state in r²SCAN, but in the hybrids only at saddles with a narrow gap. \"HSE06, relaxed\" is no single point, but has each structure converged again in HSE06. At each charge DFT relaxed starting structures about the site, and for a full shell that stayed there a learned potential proposed more. The lowest form at the site was taken, which needn't be the lowest in the cell. Where hops were searched, it then settled, step by step, into any lower minimum that it reaches with its electrons kept, either over less than 0.2 eV or, if that minimum is no hop away, by a way no higher than its lowest hop. Values are for the settled form unless they say otherwise. A vacancy lies at that O site of the perfect film which is left over when all O are matched to those by the least movement, so it can move while trapped electrons stay on some of the same metals. An ionised one often settles at another site, and its main level then includes that move. Annealing, which wasn't done, would let an ionised one find lower sites and the glass close up further about it, and so raise its levels. Where no other start held two electrons, some moved metals or an O by 1 to 3 Å to make room for them, and how fast such a form arises is unknown. A formation energy has the Fermi level at the conduction edge, counts O from ½O₂ and H from ½H₂ at rest, and has Kumagai and Oba's correction for a charge's images. A level (q/q′) is the Fermi level at which those charges tie. Levels are counted from the same method's conduction edge in the perfect cell, with its atoms at rest, so a negative one is in the gap and a positive one in the band. That edge is at Γ, from a 2×2×2 mesh. Electrons that spread over more than a quarter of the atoms are the band's, and give no value. Atoms' shares and charges, lengths and harmonic wavenumbers are r²SCAN's. A free energy adds the ideal gas and three modes for each atom that comes or goes, and no other change in the film's vibrations or edges. To see whether the glass itself had relaxed, each full shell's form was undone, with any missing O put back in the best of up to 25 holes. A form one hop away wasn't, and may include such a gain. It's the end of one of the lowest few hops, and others may end lower. A metal counts as bonded to O and to H within 2.65 and 2.45 Å for In, 2.35 and 2.2 Å for Ga and 2.6 and 2.35 Å for Sn. A bond to O is broken or made if it passes that by 0.15 Å on both sides. Coordinates are in Å from the O, the vacant site, the H or the middle of two H.", "film's_making": "The film is modelled by 6 cubic and periodic cells of 155 atoms, with no surface and no hydrogen of their own. They're fully oxidised (In at +3, Ga at +3, Sn at +4), so no cation dopes them, and they have no carriers. A learned potential cooled each from a melt, at 30 K/ps from 1,900 to 700 K, at no pressure. Its cations began mixed at random, and cells so small can't show whether they would separate. r²SCAN relaxed the cells to zero pressure, though a cube keeps a shear stress, mostly of 1 to 2 GPa, and aged them: it put a vacancy (neutral, and +2) or a proton at each O, or a hydride beside each metal atom, relaxed, undid that and relaxed again, and kept forms that were over 0.04 eV lower with no O–O or metal–metal bond. A wider search can still find lower ones. A sputtered or ALD film isn't made so, and its structure may differ.", "known_errors": "A random sample of defects was repeated, across some tens of amorphous oxides of In or Sn with various other cations. At the same structures, 34 r²SCAN levels differed in VASP by 0.03 eV, and 70 formation energies by 0.05 (root mean squares; 2 and 4% of the gap). From each method's conduction edge, 136 levels lay on average 0.53 eV higher in r²SCAN than in the RPA with G₀W₀'s edge, and 0.38 higher in HSE06 (20 and 14% of G₀W₀'s gap). DD-PBE0's and HISS's differed from the RPA's by 2 and 4% of it (root mean squares), though their gaps are 19 and 23% wider. None of those was a one-electron level, or that of a hydroxyl's own search. The following tests are of the same methods in amorphous In–Ga–Zn oxides, and not in this film. At 34 sites r²SCAN's search was repeated with twice the effort and another seed. Of their 60 forms, 49 kept their energy within 0.05 eV. Seven came out lower, by up to 0.4 eV (about 30% of r²SCAN's gap), and four higher, by up to 0.75. Forms in five compositions were relaxed again in cells eight times as large, in r²SCAN at the lower cutoff and with no new search. Some bare vacancies then gave their electrons to the band, and fell by 0.4 to 1.5 eV (30% of r²SCAN's gap or more), so the small cell can hold forms that a film wouldn't. They were all three neutral ones whose filled level lay within 0.3 eV of the conduction edge, three of 13 from there to 0.7, and seven of nine at +1 within 0.6, but none of 13 deeper forms. With electrons kept at the defect, 39 levels moved by 0.05 eV (root mean square; 4% of that gap), and 81 formation energies by 0.06, but 20 others, in which more than five atoms move over 0.5 Å, by 0.18 (15%). Where the ionised vacancy barely stays at its site, how far it settles depends on the search. ", "lab_check": "Nothing that this method gives for defects in this film has been checked against measurements. Against six measured amorphous oxides with Sn or Mg, HSE06's gaps were on average 31% too narrow, and HISS's and DD-PBE0's 12 and 15% off (root mean squares). What follows is of the same method in oxides of In, Ga and Zn alone. We found no measured thermodynamic level or formation energy of this defect in an amorphous film, so those and their trends with composition are unchecked. In crystalline ZnO, each method makes the vacancy deep, with no stable +1 charge, as is observed. Its filled level's depth there was 32% (1.0 eV) less than its absorption peak's energy in HSE06, which misses our bar of 0.8 eV, and 9 to 11% less in DD-PBE0 and HISS. With no bar set, 53 neutral vacancies' filled levels in amorphous InGaZnO₄ were compared with the mean optical depths of states in two sorts of transistor, which were put down to vacancies only by comparison with DFT. On average HSE06's were 17 and 31% too shallow, DD-PBE0's 36 and 13% too deep, and HISS's within 15%. HSE06's gap of amorphous InGaZnO₄ is 21% under measured ones, and DD-PBE0's and HISS's are 8 to 9% over.", "cell": {"atoms": "In40 Ga10 Sn10 O95", "side_Å": 12.57, "film's_density_g/cm³": 6.61}, "site": "cell 6, site 113 (In2Sn), an O that was chosen at random, apart from its cell's others", "that_O_in_the_perfect_film": {"its_metals_(and_how_many_O_each_has)": "Sn at 2.02 Å (6 O), In at 2.11 Å (6 O), In at 2.17 Å (6 O)", "Bader_charge_e": -1.31, "electron's_potential_energy_over_the_mean_at_O_eV": 0.21, "atoms_within_3.5_Å_xyz": "O 0.00 0.00 0.00; Sn 0.49 1.72 0.95; In -0.84 -1.79 0.72; In 0.08 -0.46 -2.12; O 0.35 -2.36 -1.11; O -0.91 2.53 -0.44; O -1.38 1.57 1.97; O 1.05 -2.02 1.77; O 2.27 -0.41 -1.82; In 2.23 -1.94 -0.31; O 2.25 1.99 -0.03; O 1.20 1.06 2.81; O 0.73 1.50 -2.80; O -2.04 -0.82 -2.52; O -3.34 0.22 0.59; O -1.49 -1.34 2.75; Sn -2.69 2.09 0.37"}, "cell's_gap_eV": {"r²SCAN": 1.16, "HSE06": 2.16, "DD-PBE0": 2.89, "HISS": 3.15, "HSE06, relaxed": 2.25}, "calculated_static_permittivity_in_the_correction": 15.8, "charges": [{"charge": "+2", "starting_structures": "30, of which 4 went to another place or bonding", "has_settled_at_another_O_site": {"its_metals_(and_how_many_O_each_has)": "Sn at 2.08 Å (6 O), In at 2.15 Å (6 O), In at 2.21 Å (6 O), In at 2.21 Å (7 O)", "Bader_charge_e": -1.3, "electron's_potential_energy_over_the_mean_at_O_eV": 0.22}, "from_the_chosen_site_Å": 2.94, "film's_change": {"furthest_move": "O by 2.59 Å", "move_over_0.5_Å": "6 O and 1 Sn", "bonds_broken": "2 In–O and 2 Sn–O", "bonds_made": "2 In–O and 2 Sn–O"}, "atoms_within_3.5_Å_xyz": "O 0.86 -2.04 -0.06; In -0.26 -1.43 1.71; O 0.96 1.17 -1.71; In 0.90 -1.07 -1.88; In -2.38 -0.17 -0.37; O -1.61 1.70 -0.91; Sn 0.38 2.49 -0.29; O -1.87 0.35 1.76; O -1.30 -0.67 -2.26; O -2.01 -1.93 0.68; O 2.24 1.75 0.54; O 1.58 -0.84 2.35; O -0.01 2.50 1.69; O 3.02 -0.62 -1.08", "formation_energy_eV": {"r²SCAN": 2.2, "HSE06": 2.24, "DD-PBE0": 2.9, "HISS": 3.37, "HSE06, relaxed": 2.31}, "of_which_the_images'_correction_in_r²SCAN_eV": 0.34, "a_lower_form_one_hop_away": {"hop": "the vacancy moves", "barrier_in_r²SCAN_eV": 0.43, "formation_energy_eV": {"r²SCAN": 1.84, "HSE06": 1.83, "DD-PBE0": 2.49, "HISS": 2.87, "HSE06, relaxed": 1.9}}, "formation_energy_at_the_chosen_site,_before_it_settles_eV": {"r²SCAN": 2.87, "HSE06": 3.0, "DD-PBE0": 3.66, "HISS": 4.21, "HSE06, relaxed": 3.08}}, {"charge": "+1", "starting_structures": "3, of which 3 gave electrons to the conduction band", "no_form": "r²SCAN found none here, and the hybrids weren't tried."}, {"charge": "0", "starting_structures": "33, of which 13 gave electrons to the conduction band", "trapped_electrons": {"of_the_highest_filled_level": "Sn with 5 O has 17% (and gains 0.65 e), In with 5 O has 10% (and gains 0.28 e)", "closest_of_those_metals": "Sn–In at 3.39 Å, against 3.76 in the perfect film"}, "film's_change": {"furthest_move": "O by 0.62 Å", "move_over_0.5_Å": "1 O", "bonds_made": "1 In–O"}, "atoms_within_3.5_Å_xyz": "In -0.99 -1.40 0.64; Sn 0.54 1.61 0.98; In 0.08 -0.52 -2.30; O 0.27 -2.22 -1.04; O -0.87 2.31 -0.48; O 0.97 -1.93 1.69; O -2.80 0.06 0.35; O 2.19 -0.39 -1.77; O -1.37 1.55 2.02; In 2.23 -1.94 -0.29; O 2.29 2.03 -0.03; O 0.72 1.48 -2.83; O 1.24 1.06 2.92; O -2.03 -0.85 -2.56; Sn -2.66 2.05 0.41; O -1.51 -1.33 2.76", "trapped_electrons'_Kohn–Sham_level_eV": {"r²SCAN": -0.06, "HSE06": -0.41, "DD-PBE0": -1.04, "HISS": -0.73, "HSE06, relaxed": -0.78}, "formation_energy_eV": {"r²SCAN": 3.64, "HSE06": 3.44, "DD-PBE0": 3.5, "HISS": 4.03, "HSE06, relaxed": 3.42}}], "level_(+2/0)_from_the_conduction_edge_eV": {"r²SCAN": 0.72, "HSE06": 0.6, "DD-PBE0": 0.3, "HISS": 0.33, "HSE06, relaxed": 0.55}, "that_level_with_the_lower_forms_one_hop_away_eV": {"r²SCAN": 0.9, "HSE06": 0.81, "DD-PBE0": 0.5, "HISS": 0.58, "HSE06, relaxed": 0.76}, "stable_charge_at_the_conduction_edge,_before_any_hop": {"r²SCAN": "+2", "HSE06": "+2", "DD-PBE0": "+2", "HISS": "+2", "HSE06, relaxed": "+2"}, "those_methods_agree_on_it": true, "levels_with_every_charge_at_the_chosen_site_eV": {"(+2/0)": {"r²SCAN": 0.38, "HSE06": 0.22, "DD-PBE0": -0.08, "HISS": -0.09, "HSE06, relaxed": 0.17}}, "notes": ["At charge 0, in r²SCAN, the highest filled level lies over the conduction edge or within 0.3 eV of it, so in a larger cell the band may take its electrons.", "At charge 0, r²SCAN's search found a way under 0.2 eV high on which it gives electrons to the conduction band."], "note_on_the_runs": "A run of rough relaxations has up to four, with the time of all and the steps of the longest.", "run_times": ["rough r²SCAN relaxations of a search, in our DFT code, 30 runs (154 to 155 atoms): 59 to 1,232 s each on 4 vCPUs (AMD EPYC, Intel Xeon).", "relaxations with a learned potential, and not DFT, 2 runs (154 atoms): 6 s each on one shared H100.", "r²SCAN relaxation and single point, in our DFT code, 4 runs (154 to 155 atoms): 158 to 540 s each on 8 vCPUs (AMD EPYC, Intel Xeon).", "single points in HSE06, DD-PBE0, HISS, with the search for lower states, in our DFT code, 4 runs (154 to 155 atoms): 38 to 52 s each on one H100.", "HSE06 relaxation and single point, in our DFT code, 4 runs (154 to 155 atoms): 20 to 36 s each on one H100.", "the molecule O₂ in each method, in our DFT code (2 atoms): 59 s on one H200.", "r²SCAN force constants by finite differences, in our DFT code (155 atoms): 171 s on 8 vCPUs (AMD EPYC).", "single points in r²SCAN, HSE06, DD-PBE0, HISS, with the search for lower states, in our DFT code (155 atoms): 126 s on one H100.", "single points in HSE06, with the search for lower states, in our DFT code (155 atoms): 38 s on one H100."]}